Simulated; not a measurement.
{"formula": "Ti2NiPt", "space_group": "Pmmn", "property": "Bader charges", "method": {"name": "r²SCAN, with Bader's analysis of the density", "program": "our DFT code", "known_error": "In our tests on over 100 crystals, our DFT code's and VASP's mean charges of an element differed by 0.01 e in the median, and by about 0.3 e at most, in perchlorates, where our DFT code's match a calculation with all the electrons."}, "notes": ["Sites are numbered by element in the order of the structure's list, and are given only where an element's atoms differ by 0.05 e or more.", "A Bader charge is not an oxidation state: in a salt it's usually smaller, and in an alloy it also counts how the atoms share the space.", "Our own script averages the atoms' charges, and gives any maximum of the density on a bond between two like atoms of a non-metal or metalloid to those atoms.", "Electrons between the atoms, as in an electride, count as an atom's unless the density has a maximum there.", "The values leave out spin–orbit coupling."], "structure": {"origin_choice": 2, "cell": {"a": 2.998, "b": 4.134, "c": 9.63}, "sites": [["Ti", "2a", 0.25, 0.25, 0.0986], ["Ti", "2b", 0.25, 0.75, 0.3893], ["Ni", "2a", 0.25, 0.25, 0.8443], ["Pt", "2b", 0.25, 0.75, 0.6676]], "relaxed_in": "r²SCAN", "starting_structure": "a calculated one from the Alexandria database"}, "values": {"mean_charges_e": {"Ti": 1.46, "Ni": -1.13, "Pt": -1.79}, "charges_of_unlike_sites_e": {"Ti1": 1.4, "Ti2": 1.52}, "mean_basin_volumes_Å3": {"Ti": 10.0, "Ni": 16.9, "Pt": 22.8}}, "ground_state": {"method": "r²SCAN", "program": "our DFT code", "energy_above_hull_meV_per_atom": 45, "magnetic_order": "none"}, "notes_on_the_results": {"notes": ["The remaining notes are on the crystal's structure and ground state.", "The crystal's relaxation began in space group P2_1/m with 8 atoms in the primitive cell, and ended within 0.03 Å of the higher symmetry of space group Pmmn."]}, "run_times": {"this_property": ["Our DFT code, r²SCAN single point with Bader charges (8 atoms, 728 k-points): 19 s on 16 vCPUs (AMD EPYC)."]}}